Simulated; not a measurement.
{"material": "HfSi on Ga₂AsSb(001)", "family": "semiconductors under one contact", "design": {"semiconductor": "Ga2AsSb", "face": "(001)", "contact": "HfSi"}, "name": "HfSi on Ga₂AsSb(001)", "semiconductor": "Ga2AsSb", "semiconductor_face": "(001)", "contact": "HfSi", "contact_structure": "FeB type", "contact_space_group": "Pnma", "spin": "none, so any magnetic order is left out", "terminating_element": null, "segregated_element": null, "method": "Periodic cells of alternating semiconductor and contact, each with two interfaces and its own orientation of the contact, which takes the strain. The learned potential PET-MAD chose each cell's endings and arrangement. Our DFT code then relaxed all but the semiconductor's middle in r²SCAN (PAW, 480 eV). A barrier joins r²SCAN's Fermi level to the bulk's HSE06 band edges through the electrostatic potential in that middle, with spin–orbit coupling in the valence edge. It and the interface energy are means of the cell's two interfaces. The interface energy is against the bulk semiconductor and the strained contact, whose strain energy is the learned potential's, at the chemical potentials given, which are in the middle of any range that is left free, and against the pure element for any added atoms. That with no reservoir has each cell at the potentials that favour it least, of those that the two crystals allow with the difference between the two mixed elements held as given. A relaxation has settled once its forces are under 0.12 eV/Å and the next step promises under 0.03 eV, or once they are under 0.35 eV/Å and two steps have gained under 0.03 eV.", "check_against_measurements": {"summary": "The calculated electron barriers were compared with 84 published values, for cleanly laid metals and a few silicides on 16 semiconductors, and their difference between two semiconductors under one contact was 0.42 eV off (root mean square), or 0.38 eV without two partly finished cases. Diamond, SiC, GaN and ZnO were then set aside, as their barriers had been 0.6 to 1.2 eV off in separate checks of changing the contact, and on the other eleven it was 0.30 eV off, against 0.58 eV for predicting none, with barriers that were 0.16 eV too low on average, and nearly 0.4 eV on ZnS, ZnTe and CdTe. The difference between two contacts on one III–V crystal was worse than predicting none, and so was that between two nitrides or other such compounds on Si or Ge. On Ge, counting a later comparison, six of the seven contacts that were calculated under 0.35 eV measure 0.49 to 0.60. The ordered alloys, InAs, GaSb, AlSb, AlP, BP, BAs, BeTe, CdSe, the polar faces of CdS, compound contacts on any of these but Si and Ge, hole barriers, interface energies and the effect of changing the face are unchecked.", "properties": {"electron barrier": {"bar": "missed, with an error in a change of 0.42 eV, against a bar of 0.40 and 1.50 for predicting no change, once two partly finished cases are counted", "least_change_taken_as_resolved": "0.45 eV"}}, "failed": {"a barrier's change between two contacts on one III–V crystal": "an error in a change of 0.22 eV, against a bar of 0.40 and 0.17 for predicting no change", "a barrier's change between two nitrides or other such compounds on Si or Ge": "an error in a change of 0.36 eV, against a bar of 0.40 and 0.26 for predicting no change"}}, "notes": ["with one cell, the barrier is that of the arrangement found, and another search could give a different one", "arsenic's chemical potential is against its layers as r²SCAN relaxed them, which lie much further apart than in grey arsenic", "every interface is clean and at 0 K; the search lets the outer 3 to 4 Å of each crystal mix, which for a reactive metal can take up most or all of the contact, as that may be only 11 Å thick", "the search is short and can miss the lowest arrangement, and the barriers have no image lowering or band bending", "the k-mesh is shifted to leave out the zone's centre, so states at a band's very edge aren't sampled; a negative barrier means that the Fermi level lies in the band, and its size is rough", "VASP supplied the band edges' small steps from the k-mesh to the true extrema, and the spin–orbit shift", "the two mixed elements' chemical potentials differ as the energies of formation of GaAs and GaSb do, or as nearly as the contact allows", "Ga₂AsSb is an ordered crystal, which stands for the alloy with equal parts", "a parent compound's calculated gap is 0.2 to 0.4 eV too narrow, so this crystal's is probably narrower than the real alloy's"], "caution": "Some of these results are doubtful; see the notes after them.", "electron_barrier_eV": 0.1, "hole_barrier_eV": 0.31, "hse06_band_gap_eV": 0.41, "interface_energy_J_per_m2": 0.66, "interface_energy_with_no_reservoir_J_per_m2": 1.46, "values_are": "means over the cells", "cells_without_a_result": 0, "barrier_standard_error_eV": 0.14, "barrier_standard_error_is": "from the 0.14 eV by which such a contact's cells usually scatter", "chemical_potentials_against_the_elements_eV": {"Ga": -0.2, "As": -0.63, "Sb": -0.2, "Hf": -0.86, "Si": -0.86}, "cells": [{"contact_face": "(011)", "contact_strains_percent": [2.4, -3.8], "area_angstrom2": 87.2, "formula": "As25Ga40Hf41Sb20Si32", "electron_barrier_eV": 0.1, "hole_barrier_eV": 0.31, "interface_energy_J_per_m2": 0.66, "k_mesh": [4, 4, 1], "largest_force_eV_per_angstrom": 0.089, "relaxation_settled": true, "thickest_mixed_layer_angstrom": 0.6, "contact_atoms": 73, "contact_atoms_over_3.6_angstrom_from_the_semiconductors": 53, "structure_from_the_learned_potential": {"lattice_angstrom": [[4.176, 8.351, 0.0], [-8.351, 4.176, 0.0], [-3.616, -1.689, 39.677]], "species": ["Hf", "Hf", "Hf", "Hf", "Si", "Si", "Si", "Si", "Si", "Si", "Si", "Si", "Hf", "Hf", "Hf", "Hf", "Hf", "Hf", "Hf", "Hf", "As", "As", "As", "As", "As", "Ga", "Hf", "Ga", "Ga", "Ga", "Ga", "Sb", "Sb", "Sb", "Sb", "Sb", "Ga", "Ga", "Ga", "Ga", "Ga", "As", "As", "As", "As", "As", "Ga", "Ga", "Ga", "Ga", "Ga", "Sb", "Sb", "Sb", "Sb", "Sb", "Ga", "Ga", "Ga", "Ga", "Ga", "As", "As", "As", "As", "As", "Ga", "Ga", "Ga", "Ga", "Ga", "Sb", "Sb", "Sb", "Sb", "Sb", "Ga", "Ga", "Ga", "Ga", "Ga", "As", "As", "As", "As", "As", "Ga", "Ga", "Ga", "Ga", "Ga", "Sb", "Sb", "Sb", "Sb", "Sb", "Ga", "Ga", "Ga", "Ga", "Ga", "As", "As", "As", "As", "As", "Hf", "Hf", "Hf", "Hf", "Hf", "Hf", "Hf", "Hf", "Si", "Si", "Si", "Si", "Si", "Si", "Si", "Si", "Hf", "Hf", "Hf", "Hf", "Hf", "Hf", "Hf", "Hf", "Si", "Si", "Si", "Si", "Si", "Si", "Si", "Si", "Hf", "Hf", "Hf", "Hf", "Hf", "Hf", "Hf", "Hf", "Si", "Si", "Si", "Si", "Si", "Si", "Si", "Si", "Hf", "Hf", "Hf", "Hf"], "cartesian_positions_angstrom": [[0.038, 1.777, -17.862], [-4.832, 6.032, -17.858], [-2.042, 8.031, -17.841], [1.401, 8.12, -17.816], [-0.464, 10.128, -17.097], [-2.322, 5.303, -17.076], [1.64, 3.806, -17.072], [-4.427, 11.599, -17.056], [-6.574, 4.484, -16.456], [-4.399, 8.279, -16.347], [-2.21, 1.992, -16.306], [-0.372, 6.571, -16.203], [2.121, 5.952, -15.539], [-2.685, 10.224, -15.528], [-0.6, 3.963, -15.439], [-4.102, 3.845, -15.455], [-2.851, 6.786, -14.956], [0.162, 8.808, -14.934], [-6.082, 6.567, -14.899], [-0.468, 0.536, -14.866], [-6.352, 3.902, -13.642], [-2.413, 4.682, -13.312], [2.019, 7.629, -13.348], [1.437, 4.335, -13.312], [-1.939, 8.639, -13.297], [-2.553, 2.218, -13.409], [-0.336, 6.343, -13.118], [0.134, 2.184, -12.799], [-4.407, 6.295, -12.717], [-1.929, 10.594, -11.748], [1.916, 6.098, -11.375], [-3.802, 2.104, -10.464], [-4.109, 10.409, -10.232], [-0.469, 6.288, -10.197], [0.635, 2.111, -10.178], [-4.767, 6.226, -10.113], [0.0, 8.453, -8.768], [-4.174, 4.027, -8.72], [0.019, 4.216, -8.656], [0.034, -0.006, -8.655], [-4.205, 8.36, -8.605], [-6.238, 4.122, -7.272], [2.073, 4.23, -7.231], [2.084, 8.385, -7.341], [-2.092, 4.162, -7.314], [-2.074, 8.354, -7.313], [-2.095, 10.408, -5.89], [-6.262, 6.255, -5.906], [2.089, 6.328, -5.896], [-2.09, 2.093, -5.916], [-2.082, 6.258, -5.924], [-4.176, 2.088, -4.326], [-4.176, 6.264, -4.326], [-4.176, 10.439, -4.326], [0.0, 2.088, -4.326], [0.0, 6.264, -4.326], [-4.176, 4.176, -2.748], [-4.176, 8.351, -2.748], [0.0, 0.0, -2.748], [0.0, 4.176, -2.748], [0.0, 8.351, -2.748], [-6.264, 4.176, -1.374], [2.088, 4.176, -1.374], [2.088, 8.351, -1.374], [-2.088, 4.176, -1.374], [-2.088, 8.351, -1.374], [-2.088, 10.439, 0.0], [-6.264, 6.264, 0.0], [2.088, 6.264, 0.0], [-2.088, 2.088, 0.0], [-2.088, 6.264, 0.0], [-4.176, 2.088, 1.579], [-4.176, 6.264, 1.579], [-4.176, 10.439, 1.579], [0.0, 2.088, 1.579], [0.0, 6.264, 1.579], [-4.176, 4.176, 3.158], [-4.176, 8.351, 3.158], [0.0, 0.0, 3.158], [0.0, 4.176, 3.158], [0.0, 8.351, 3.158], [-6.264, 4.176, 4.531], [2.088, 4.176, 4.531], [2.088, 8.351, 4.531], [-2.088, 4.176, 4.531], [-2.088, 8.351, 4.531], [-2.08, 10.422, 5.894], [-6.23, 6.295, 5.951], [2.154, 6.248, 5.883], [-2.121, 2.082, 5.859], [-2.171, 6.28, 5.964], [0.038, 6.243, 7.396], [-0.065, 2.025, 7.428], [-4.129, 10.331, 7.498], [-4.162, 2.09, 7.5], [-4.218, 6.562, 7.675], [-4.37, 4.288, 8.925], [-0.162, 4.142, 8.911], [0.24, 8.282, 8.997], [-4.116, 12.467, 8.996], [-4.154, 8.678, 9.645], [-2.25, 4.59, 10.297], [-6.606, 7.666, 10.334], [2.223, 7.788, 10.401], [-1.625, 7.988, 10.481], [-6.344, 4.044, 10.623], [2.497, 5.556, 11.861], [-3.959, 3.386, 11.923], [-2.602, 9.916, 11.932], [-0.422, 3.589, 11.942], [0.35, 8.375, 12.463], [-2.408, 6.324, 12.488], [-5.981, 6.192, 12.511], [3.845, 8.446, 12.542], [0.083, 5.769, 13.271], [-2.183, 1.978, 13.304], [-4.282, 8.187, 13.312], [-6.232, 3.631, 13.506], [-4.206, 4.884, 14.064], [2.054, 6.979, 14.08], [0.17, 2.207, 14.102], [-1.946, 8.472, 14.091], [-1.69, 4.187, 14.849], [1.758, 4.277, 14.86], [-0.314, 10.516, 14.873], [-3.808, 10.426, 14.881], [2.524, 9.084, 15.669], [-3.739, 6.983, 15.672], [-0.288, 7.058, 15.643], [-6.542, 4.994, 15.722], [-4.022, 4.299, 16.451], [2.222, 6.397, 16.448], [-0.046, 2.784, 16.456], [-2.124, 9.034, 16.448], [-4.12, 11.834, 17.164], [-2.025, 5.57, 17.16], [0.236, 9.216, 17.167], [-6.024, 7.155, 17.167], [0.484, 4.928, 17.97], [-1.602, 11.183, 17.972], [-2.32, 2.904, 17.976], [-4.407, 9.166, 17.969], [0.51, 1.446, 18.728], [-1.582, 7.717, 18.723], [1.873, 7.783, 18.724], [-4.39, 5.688, 18.725], [-1.882, 5.055, 19.536], [-3.958, 11.309, 19.527], [-6.229, 7.64, 19.527], [0.044, 9.761, 19.536], [-6.118, 4.215, 20.251], [0.116, 6.318, 20.244], [-1.771, 1.577, 20.245], [-3.858, 7.83, 20.242], [2.631, 5.628, 20.972], [-3.603, 3.564, 21.073], [-0.174, 3.632, 21.009], [-2.252, 9.876, 21.012]]}, "structure_relaxed_in_r2scan": {"lattice_angstrom": [[4.176, 8.351, 0.0], [-8.351, 4.176, 0.0], [-3.597, -1.687, 39.705]], "species": ["Hf", "Hf", "Hf", "Hf", "Si", "Si", "Si", "Si", "Si", "Si", "Si", "Si", "Hf", "Hf", "Hf", "Hf", "Hf", "Hf", "Hf", "Hf", "As", "As", "As", "As", "As", "Ga", "Hf", "Ga", "Ga", "Ga", "Ga", "Sb", "Sb", "Sb", "Sb", "Sb", "Ga", "Ga", "Ga", "Ga", "Ga", "As", "As", "As", "As", "As", "Ga", "Ga", "Ga", "Ga", "Ga", "Sb", "Sb", "Sb", "Sb", "Sb", "Ga", "Ga", "Ga", "Ga", "Ga", "As", "As", "As", "As", "As", "Ga", "Ga", "Ga", "Ga", "Ga", "Sb", "Sb", "Sb", "Sb", "Sb", "Ga", "Ga", "Ga", "Ga", "Ga", "As", "As", "As", "As", "As", "Ga", "Ga", "Ga", "Ga", "Ga", "Sb", "Sb", "Sb", "Sb", "Sb", "Ga", "Ga", "Ga", "Ga", "Ga", "As", "As", "As", "As", "As", "Hf", "Hf", "Hf", "Hf", "Hf", "Hf", "Hf", "Hf", "Si", "Si", "Si", "Si", "Si", "Si", "Si", "Si", "Hf", "Hf", "Hf", "Hf", "Hf", "Hf", "Hf", "Hf", "Si", "Si", "Si", "Si", "Si", "Si", "Si", "Si", "Hf", "Hf", "Hf", "Hf", "Hf", "Hf", "Hf", "Hf", "Si", "Si", "Si", "Si", "Si", "Si", "Si", "Si", "Hf", "Hf", "Hf", "Hf"], "cartesian_positions_angstrom": [[0.041, 1.77, -17.876], [-4.83, 6.029, -17.87], [-2.032, 8.043, -17.857], [1.42, 8.121, -17.842], [-0.439, 10.11, -17.08], [-2.336, 5.324, -17.062], [1.634, 3.796, -17.073], [-4.44, 11.587, -17.063], [-6.549, 4.48, -16.461], [-4.386, 8.282, -16.37], [-2.205, 1.98, -16.294], [-0.354, 6.584, -16.251], [2.136, 5.94, -15.539], [-2.683, 10.214, -15.534], [-0.605, 3.97, -15.457], [-4.082, 3.837, -15.449], [-2.838, 6.804, -14.94], [0.206, 8.793, -14.918], [-6.085, 6.57, -14.904], [-0.444, 0.524, -14.884], [-6.329, 3.903, -13.69], [-2.395, 4.685, -13.308], [2.047, 7.595, -13.354], [1.419, 4.352, -13.32], [-1.91, 8.658, -13.297], [-2.54, 2.204, -13.401], [-0.334, 6.368, -13.086], [0.091, 2.21, -12.829], [-4.449, 6.204, -12.734], [-1.903, 10.627, -11.758], [1.908, 6.092, -11.356], [-3.768, 2.115, -10.453], [-4.104, 10.402, -10.222], [-0.474, 6.287, -10.168], [0.632, 2.106, -10.184], [-4.815, 6.222, -10.1], [0.002, 8.457, -8.764], [-4.2, 4.029, -8.701], [0.017, 4.203, -8.641], [0.027, -0.01, -8.639], [-4.213, 8.353, -8.59], [-6.25, 4.109, -7.249], [2.069, 4.232, -7.217], [2.077, 8.39, -7.324], [-2.106, 4.161, -7.303], [-2.072, 8.346, -7.304], [-2.1, 10.395, -5.884], [-6.263, 6.251, -5.907], [2.091, 6.332, -5.892], [-2.093, 2.094, -5.911], [-2.08, 6.253, -5.923], [-4.176, 2.088, -4.326], [-4.176, 6.264, -4.326], [-4.176, 10.439, -4.326], [0.0, 2.088, -4.326], [0.0, 6.264, -4.326], [-4.176, 4.176, -2.748], [-4.176, 8.351, -2.748], [0.0, 0.0, -2.748], [0.0, 4.176, -2.748], [0.0, 8.351, -2.748], [-6.264, 4.176, -1.374], [2.088, 4.176, -1.374], [2.088, 8.351, -1.374], [-2.088, 4.176, -1.374], [-2.088, 8.351, -1.374], [-2.088, 10.439, 0.0], [-6.264, 6.264, 0.0], [2.088, 6.264, 0.0], [-2.088, 2.088, 0.0], [-2.088, 6.264, 0.0], [-4.176, 2.088, 1.579], [-4.176, 6.264, 1.579], [-4.176, 10.439, 1.579], [0.0, 2.088, 1.579], [0.0, 6.264, 1.579], [-4.176, 4.176, 3.158], [-4.176, 8.351, 3.158], [0.0, 0.0, 3.158], [0.0, 4.176, 3.158], [0.0, 8.351, 3.158], [-6.264, 4.176, 4.531], [2.088, 4.176, 4.531], [2.088, 8.351, 4.531], [-2.088, 4.176, 4.531], [-2.088, 8.351, 4.531], [-2.071, 10.419, 5.889], [-6.222, 6.3, 5.955], [2.141, 6.25, 5.862], [-2.141, 2.089, 5.854], [-2.181, 6.28, 5.969], [0.041, 6.242, 7.38], [-0.073, 2.05, 7.401], [-4.139, 10.369, 7.445], [-4.168, 2.094, 7.52], [-4.225, 6.564, 7.694], [-4.405, 4.284, 8.957], [-0.176, 4.155, 8.905], [0.269, 8.269, 8.983], [-4.101, 12.492, 8.95], [-4.184, 8.761, 9.609], [-2.269, 4.629, 10.259], [-6.639, 7.65, 10.338], [2.265, 7.8, 10.409], [-1.557, 7.992, 10.512], [-6.424, 4.008, 10.683], [2.494, 5.518, 11.863], [-3.965, 3.407, 11.915], [-2.624, 9.878, 11.936], [-0.481, 3.605, 11.933], [0.385, 8.354, 12.512], [-2.385, 6.31, 12.508], [-5.991, 6.183, 12.524], [3.833, 8.428, 12.591], [0.089, 5.737, 13.313], [-2.202, 1.996, 13.308], [-4.294, 8.152, 13.323], [-6.225, 3.614, 13.493], [-4.19, 4.876, 14.07], [2.069, 6.942, 14.083], [0.163, 2.224, 14.085], [-1.95, 8.475, 14.082], [-1.705, 4.182, 14.868], [1.752, 4.251, 14.874], [-0.321, 10.508, 14.884], [-3.814, 10.415, 14.872], [2.516, 9.069, 15.633], [-3.74, 6.964, 15.669], [-0.286, 7.06, 15.643], [-6.548, 4.985, 15.689], [-4.046, 4.29, 16.47], [2.202, 6.389, 16.468], [-0.063, 2.753, 16.462], [-2.14, 9.011, 16.462], [-4.112, 11.833, 17.158], [-2.012, 5.575, 17.163], [0.25, 9.212, 17.166], [-6.016, 7.137, 17.172], [0.469, 4.912, 17.963], [-1.616, 11.168, 17.981], [-2.33, 2.893, 17.979], [-4.425, 9.152, 17.967], [0.531, 1.439, 18.739], [-1.562, 7.718, 18.737], [1.9, 7.785, 18.739], [-4.36, 5.695, 18.745], [-1.884, 5.039, 19.553], [-3.957, 11.285, 19.553], [-6.234, 7.636, 19.54], [0.036, 9.746, 19.554], [-6.09, 4.218, 20.257], [0.152, 6.312, 20.243], [-1.752, 1.589, 20.247], [-3.831, 7.854, 20.258], [2.646, 5.614, 21.02], [-3.598, 3.554, 21.083], [-0.164, 3.634, 21.038], [-2.23, 9.884, 21.069]]}}], "notes_on_the_results": {"notes": ["in cell 1 the two interfaces together are rich in the semiconductor's anions, as the search could choose among a face's endings and add atoms; a real contact with fewer to draw on could have another barrier", "at electron barriers under 0.19 eV the Fermi level is inside r²SCAN's own conduction band, whose electrons may hold the barrier up", "the search could add or remove atoms at the chemical potentials given, as if from a reservoir, and the interface energy includes what that gained; had the two crystals been their only source, with pure elements left over or the alloy's proportions shifted, the same cells would give 1.46 J/m², or less if those elements reacted in turn", "along (001) this ordered alloy is a stack of pure planes, and the search tried only three of each face's four endings, so which parent compound's layer meets the contact, and a surplus of up to a plane, may come from that limit or from only a slight preference"]}, "run_times": ["structure search with the learned potential PET-MAD, 2 runs (158 to 197 atoms): 869 to 999 s each on 16 vCPUs (AMD EPYC).", "r²SCAN relaxation in our DFT code (158 atoms): 388 s on 16 vCPUs (Intel Xeon).", "r²SCAN single point in our DFT code (158 atoms): 762 s on 60 vCPUs (AMD EPYC)."]}